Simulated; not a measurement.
{"formula": "C18H10F4", "space_group": "P-1", "property": "effective masses", "method": {"name": "r²SCAN+rVV10 without spin–orbit coupling or phonons, as the bare bands' conductivity masses, averaged over each edge's carriers at 300 K", "program": "The DFT code and BoltzTraP2 26.3.1"}, "notes": ["A carrier's mass is the harmonic mean over directions.", "The distance to the next band is the least at one k-point, among the states within 0.1 eV of the edge.", "Values are capped at 50 mₑ. A heavier mass is only rough, and the interpolation's noise can make it far too light.", "Coordinates of k are in the reciprocal axes of the conventional cell.", "The remaining notes are on the crystal's structure and ground state.", "In a crystal of molecules, the gap in r²SCAN+rVV10 was typically 35 to 45% narrower than by G₀W₀ in our tests."], "structure": {"cell": {"a": 3.645, "b": 6.156, "c": 14.08, "alpha": 96.59, "beta": 90.4, "gamma": 98.26}, "sites": [["C", "2i", 0.0524, 0.3152, 0.2481], ["C", "2i", 0.0562, 0.0504, 0.1016], ["C", "2i", 0.1056, 0.3755, 0.3457], ["C", "2i", 0.1097, 0.1062, 0.2057], ["C", "2i", 0.1108, 0.1554, 0.9418], ["C", "2i", 0.1679, 0.2072, 0.0391], ["C", "2i", 0.2181, 0.223, 0.4002], ["C", "2i", 0.2233, 0.9572, 0.2638], ["C", "2i", 0.2793, 0.0151, 0.3615], ["H", "2i", 0.054, 0.5347, 0.3796], ["H", "2i", 0.0452, 0.5701, 0.7956], ["H", "2i", 0.3095, 0.3694, 0.0665], ["H", "2i", 0.2793, 0.7969, 0.2323], ["H", "2i", 0.375, 0.9035, 0.407], ["F", "2i", 0.2716, 0.2795, 0.4956], ["F", "2i", 0.2407, 0.3139, 0.8858]], "relaxed_in": "r²SCAN+rVV10", "starting_structure": "a measured one from the Crystallography Open Database"}, "values": {"electron_mass_mₑ": 4.0, "electron_masses_by_direction_mₑ": {"at 5° from a": 1.9, "at 7° from the normal to the ac plane": 4.9, "at 2° from the normal to the ab plane": 46}, "electron_density_of_states_mass_mₑ": 3.9, "effective_density_of_conduction_states_at_300_K_per_cm3": 1.9e+20, "conduction_bottom_at": "zone-boundary point k = (0.5, −0.5, 0)", "distance_to_the_next_conduction_band_eV": 0.79, "hole_mass_mₑ": 3.1, "hole_masses_by_direction_mₑ": {"along a": 1.1, "at 7° from the normal to the ab plane": 15, "at 10° from b": "over 50"}, "hole_density_of_states_mass_mₑ": 5.3, "effective_density_of_valence_states_at_300_K_per_cm3": 3.1e+20, "valence_top_at": "Γ", "distance_to_the_next_valence_band_eV": 0.63}, "ground_state": {"method": "r²SCAN+rVV10", "program": "dft", "energy_above_hull_meV_per_atom": 233, "magnetic_order": "none"}, "notes_on_the_results": {"notes": ["Holes, whose edge lies at Γ: 1.13 mₑ along a, 14.6 at 7° from the normal to the ab plane and 270 at 10° from b, with a harmonic mean of 3.12. Their density-of-states mass, with all bands and valleys, is 5.29 mₑ. At the edge's own wavevector, the next band lies 0.72 eV lower. Among the states within 0.1 eV of the edge, that vertical distance falls to about 0.63 eV.", "The remaining notes are on the crystal's structure and ground state.", "Its volume ends 7% smaller than in the measured structure from which it began. The calculation leaves out thermal and zero-point expansion."], "on_the_method": {"known_error": "We have no test on crystals of molecules or on bands as narrow as its electrons' and holes', whose masses depend strongly on the functional, and whose real carriers often hop as small polarons."}}, "run_times": {"this_property": ["r²SCAN+rVV10 single point with band energies, 4 runs (32 atoms, 36 k-points): from 11 s (bands at 100 k-points) to 32 s (bands at 320 k-points) on 16 vCPUs (AMD EPYC), summing to 86 s.", "BoltzTraP2, band interpolation and Boltzmann transport (32 atoms, 2 bands, 353 irreducible k-points): 3 s on 4 vCPUs (AMD EPYC).", "Together these used 23 vCPU-minutes."]}}